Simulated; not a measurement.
{"formula": "Ca2AgZn3", "space_group": "Cm", "property": "orbital make-up of the electronic states", "method": {"name": "r²SCAN, with Löwdin's projections of the states", "program": "our DFT code", "known_error": "In our tests on 61 crystals, our DFT code and VASP agreed within 0.05 eV on a centre and 1 point on a share nine times in ten, but another choice of orbitals often changes a share by 10 to 60% of itself, and typically moves a centre by 0.1 eV, or by 0.3 for an early metal's d and 0.7 for a metal's p."}, "notes": ["Our DFT code projects the states on free atoms' orbitals, made orthogonal by Löwdin's method, and our own script averages over energy, so counts and shares are approximate.", "A shell's centre is the mean energy of the middle 80% of its filled states, over all its element's atoms, and its marks are the means around their 10% and 90% points. Its count includes its share of the bonds, so a formally empty shell has one too.", "In our tests against measurement (in arXiv:1505.05245 and arXiv:2007.11150), r²SCAN put the d states of Zn and Cd 1.6 to 3.2 eV too high.", "Energies are from the Fermi level, and states are counted down to −12 eV, or −17 for Zn 3d. A shell may have gaps between its marks, so its centre is a mean and needn't be a level. Weight in a distant band can pull a mark far out, and the centre too.", "Densities of states are of both spins, and are converged to about 5%, except beside narrow peaks and in dips. Those at the Fermi level are averaged over about 0.1 eV, so beside a steep edge they take in its tail.", "The empty d shell of Ca is projected on for the shares, and not for the counts.", "The d shell of Ca is wide enough to take in part of the neighbours' states, so its weight at the Fermi level can be too high."], "caution": "Some of these results are doubtful; see the notes after them.", "structure": {"cell": {"a": 10.467, "b": 4.581, "c": 7.37, "beta": 133.97}, "sites": [["Ca", "2a", 0, 0, 0], ["Ca", "2a", 0.1047, 0, 0.6069], ["Ag", "2a", 0.3916, 0, 0.5834], ["Zn", "2a", 0.3857, 0, 0.1971], ["Zn", "2a", 0.7094, 0, 0.3984], ["Zn", "2a", 0.7243, 0, 0.0462]], "relaxed_in": "r²SCAN", "starting_structure": "a calculated one from the Materials Project"}, "values": {"filled_shells": {"Ag 4d": {"electrons_per_atom": 9.9, "centre_eV": -5.13, "lower_mark_eV": -5.8, "upper_mark_eV": -4.6}, "Zn 3d": {"electrons_per_atom": 10.0, "centre_eV": -7.35, "lower_mark_eV": -7.7, "upper_mark_eV": -7.0}}, "states_at_the_fermi_level_per_eV_per_atom": 0.55, "mean_states_per_eV_per_atom_in_ranges_from_the_fermi_level": {"−1.5 to 0 eV": 0.41, "−0.3 to 0 eV": 0.51, "0 to 0.3 eV": 0.51, "0 to 1.5 eV": 0.47}, "shares_at_the_fermi_level_percent": {"Ca 3d": 39, "Ag 4d": 1, "the rest": 59}, "states_at_the_fermi_level_per_eV_per_atom_of_its_element": {"Ca 3d": 0.65, "Ag 4d": 0.035, "Zn 3d": 0.005}}, "ground_state": {"method": "r²SCAN", "program": "our DFT code", "energy_above_hull_meV_per_atom": 1, "magnetic_order": "none"}, "notes_on_the_results": {"notes": ["Within 1.5 eV of the Fermi level the density of states, per eV and atom and averaged over about 0.1 eV, is highest (0.56) at +0.05 eV. Within 1.5 eV of the Fermi level it is lowest (0.24) at the lower end of that range.", "The rest of the states lies in shells that aren't named, such as most elements' outer s, or in no orbital, as between the atoms. At the Fermi level it is so large that the named shells are a poor description. Most metals' empty p shells aren't projected on, so their neighbours' counts and shares take in part of that weight."]}, "run_times": {"this_property": ["Our DFT code, r²SCAN single point with density of states, 2 runs (6 atoms, 9×9×9 k-mesh, 17×17×17 k-mesh for the density of states): 47 to 60 s each on 16 vCPUs (AMD EPYC).", "Of these, the runs added for the analysis of the shells (methods run: r²SCAN) used 16 vCPU-minutes.", "Of these, the runs added for the analysis of the Fermi level (methods run: r²SCAN) used 13 vCPU-minutes.", "A calculation may also rest on runs that weren't added for it."]}}